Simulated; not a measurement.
{"formula": "BiSI", "space_group": "Pnma", "property": "the band gap in LAK, TASK, mTASK or HLE17, semilocal stand-ins for a hybrid", "method": {"name": "a meta-GGA made for gaps, starting from the crystal as relaxed in r²SCAN+rVV10", "program": "VASP 6.6.1", "settings": {"functional": "mTASK"}, "run_in": "mTASK", "in_general": "Each meta-GGA is self-consistent on the ground state's structure and magnetic order, without spin–orbit coupling. In our tests against measured gaps, mean errors for s–p semiconductors and wide-gap insulators were: TASK +0.1 and −0.5 eV, mTASK +0.4 and +0.5, LAK −0.2 and −2.4, HLE17 −0.3 and −1.7, and r²SCAN −0.6 and −2.5. All were low for oxides with empty d shells, and TASK averaged −0.7 in oxides and fluorides. VASP gives the levels, and our own scripts find the band edges. Any check in GPAW calls Libxc through a wrapper of our own for LAK and HLE17, and makes some of its PAW files afresh.", "caveats": ["With Tl, Pb or Bi, mTASK's gaps lay 1.0 eV over the measured ones on average in our six tests, partly for want of spin–orbit coupling."]}, "notes": ["With Tl, Pb or Bi, mTASK's gaps lay 1.0 eV over the measured ones on average in our six tests, partly for want of spin–orbit coupling."], "structure": {"cell": {"a": 8.578, "b": 4.174, "c": 10.357}, "sites": [["Bi", "4c", 0.1298, 0.25, 0.1232], ["S", "4c", 0.3409, 0.25, 0.4521], ["I", "4c", 0.5094, 0.25, 0.8287]], "relaxed_in": "r²SCAN+rVV10", "starting_structure": "a measured one from the Crystallography Open Database"}, "values": {"band_gap_in_mTASK_in_eV": 2.88, "excess_of_the_least_direct_gap_over_the_band_gap_in_mTASK_in_eV": 0.02}, "notes_on_the_results": {"notes": ["Band gap in mTASK, by VASP, on the structure that r²SCAN+rVV10 gave: 2.88 eV, indirect, from a point near k = (0, 0, 0.41) to a point near k = (0.24, 0, 0.37). At their nearest, the two edges' k-points lie 0.18 Å⁻¹ apart. The least direct gap is 2.89 eV, at a point near k = (0.21, 0, 0.37). Here k is in the reciprocal axes of the conventional cell.", "Band gap in r²SCAN+rVV10 itself, by our DFT code in the ground state: 2.07 eV, indirect, from a point near k = (0, 0, 0.41) to a point near k = (0.25, 0, 0.42)."]}, "run_times": {"this_calculation": ["VASP, mTASK ground state and band-edge search (12 atoms, 36 k-points): 13 min on 16 vCPUs (AMD EPYC)."]}}